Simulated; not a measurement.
{"material": "amorphous SiO₂/largely crystalline HfO₂ with an oxide layer of 75% Dy and 25% Ca", "family": "dipole layers between amorphous silica and largely crystalline hafnia", "design": {"dopant": "Ca", "codopant": "Dy", "share": 75}, "added_cations_1e14_per_cm2": {"Ca": 1.81, "Dy": 5.44}, "method": "Learned potentials made this structure. NEP89 quenched the two films, and PET-MAD relaxed them, and then, with every mass set to 25 u, melted the middle of the stack at 5000 K, held it at 3200 K for 4.5 ps, cooled it to 1400 K in 9 ps and then to 100 K, and relaxed it. r²SCAN in our DFT code at 500 eV (PAW, Γ point, dipole correction) then relaxed it for up to 12 steps, towards 0.12 eV/Å. Atoms tagged 0 stayed where the potentials put them, and those tagged 2 moved as one body. The undoped stacks' and crystalline oxides' values were calculated beforehand in our DFT code, with the same PAW files. A threshold shift is the vacuum step of a blank, which is the same stack with a layer of HfO₂, less this stack's. The learned potential is poor for open 4f shells, so it melted Y in place of Dy, and only the DFT relaxation tells the two apart. There Dy is trivalent, with its 4f electrons held in the core, so their levels are left out of the gap.", "check_against_measurements": "This method missed its check: for six elements, differences between mean shifts were 0.32 V off, where 0.25 was allowed and predicting no change gives 0.44. That supports a large change's direction, and not its size. The other quantities are unchecked. No measured shift was compared for Ca. Measured with Dy alone, in other stacks: about −0.25 V from a 1 nm cap, of which an unknown share reached the interface (Van Elshocht et al., Journal of Vacuum Science and Technology B 27, 209, 2009).", "limits": "There is no silicon channel, gate metal or fixed charge, and the layer was put at the interface by hand. The potentials have no explicit long-range electrostatics. PET-MAD's energies favour large dipoles more than r²SCAN's do, so it probably exaggerates differences between layers. The slab's free faces can set its gap. The melt's height is fixed by an assumed volume for each oxide, which the added thickness mostly repeats.", "note": "This is one small glass. Its step scatters from glass to glass by 0.6 to 1.2 V, depending on the layer, so only the mean of many is a prediction. A state's shares are as our DFT code divides it among the atoms, and another division would give other shares.", "caution": "Some of these results are doubtful; see the notes after them.", "zero_of_the_shifts": "The blank only adds HfO₂ to HfO₂, which should shift nothing, yet its vacuum step lies 0.26 ± 0.05 V from that of the stack with no layer, for an unknown cause. So the zero of these shifts is unsure by about that much, and those from the blank were mostly more negative than the measured ones.", "threshold_shift_of_all_cells_V": {"mean": -0.595, "standard_error": 0.078, "cells": 128, "mean_from_the_stack_with_no_layer": -0.33}, "r2SCAN": {"vacuum_step_hafnia_less_silica_eV": -1.213, "slab_gap_eV": 4.303, "highest_filled_state_shares": {"O": 0.95, "Si": 0.02, "Hf": 0.01, "Ca": 0.0, "Dy": 0.03}, "lowest_empty_state_shares": {"O": 0.52, "Si": 0.01, "Hf": 0.42, "Ca": 0.02, "Dy": 0.03}, "threshold_shift_V": -0.379, "largest_force_left_eV_per_angstrom": 0.157, "dopants": {"Ca": {"effective_coordination_number": 4.66, "oxygen_bond_angstrom": 2.375, "share_of_its_oxygens_on_Si": 0.2, "share_of_its_oxygens_on_Hf": 0.9}, "Dy": {"effective_coordination_number": 4.94, "oxygen_bond_angstrom": 2.253, "share_of_its_oxygens_on_Si": 0.5, "share_of_its_oxygens_on_Hf": 0.54}}, "Si_O_Si_bridges": 42, "oxygens_on_one_Si": 12, "O_O_bonds": 0}, "structure_from_the_learned_potentials": {"cell_angstrom": [10.5, 10.5, 29.0], "elements": "O O O Si O Si O Si O O O Si Si O Si O Si O O Si O O O Si Si O O O Si Si O Si O Si O Si O Si O Si O O Si O Si O O O O Si O O O O O O O O O O Si O Si O Si O O O O O Si O O O O O Hf O Hf Hf Hf Hf O O O O Hf O O Hf O O Hf O O Hf O O Hf O O O Hf O O O O Hf O Hf Hf O O O Hf O Hf O Hf O Hf O O Hf O O O O O O O O O O Hf Hf O Hf O Hf O O Hf O O O Ca Dy Dy O O Dy Ca Dy O Dy O Dy O O O O O", "tags": "0001011001011100000101101101110001101010100110110100101011000011010100011111211122112121222222122211211121212212221112121112222121121121221221121111111111111111111", "positions_angstrom": [[5.747, 2.725, 7.587], [1.735, 3.892, 5.618], [0.318, 4.396, 7.764], [6.431, 2.913, 9.061], [6.294, 5.914, 7.447], [5.226, 3.867, 11.684], [1.64, 3.976, 10.041], [0.259, 4.372, 6.137], [9.318, 0.576, 5.356], [0.174, 6.85, 12.276], [5.131, 6.697, 5.351], [0.739, 8.343, 11.888], [0.617, 4.972, 9.278], [1.26, 3.512, 12.702], [8.843, 1.992, 6.016], [10.344, 5.91, 5.734], [7.461, 5.685, 8.549], [9.013, 8.357, 5.996], [1.593, 8.544, 7.72], [5.993, 9.548, 11.391], [6.5, 4.325, 5.396], [5.553, 9.206, 9.849], [2.248, 8.379, 12.392], [5.953, 2.95, 5.998], [1.634, 7.931, 9.206], [5.898, 7.95, 11.966], [3.918, 0.04, 8.583], [9.854, 5.255, 10.318], [9.531, 5.759, 11.886], [4.26, 8.978, 8.927], [9.634, 3.344, 5.526], [9.035, 6.769, 6.198], [1.346, 0.962, 8.389], [2.194, 3.25, 11.382], [6.013, 2.89, 12.663], [6.416, 5.857, 5.817], [0.579, 8.534, 10.267], [2.049, 9.017, 6.238], [7.168, 1.648, 9.749], [10.226, 0.905, 8.42], [6.917, 6.506, 9.822], [4.352, 7.884, 7.69], [3.193, 3.701, 6.346], [1.423, 6.352, 9.064], [6.709, 6.642, 11.405], [0.735, 9.336, 5.38], [3.106, 8.265, 9.823], [5.686, 5.465, 11.94], [9.304, 1.963, 7.585], [8.264, 0.933, 10.746], [8.743, 6.346, 7.771], [9.842, 10.011, 7.693], [9.174, 4.615, 12.919], [4.4, 3.028, 5.433], [7.559, 10.024, 11.229], [3.531, 5.275, 6.827], [5.333, 3.491, 10.109], [3.604, 3.979, 11.96], [7.236, 1.981, 5.681], [2.794, 10.474, 6.345], [9.833, 9.723, 6.093], [7.792, 6.409, 5.243], [2.005, 3.962, 17.835], [8.796, 1.669, 12.063], [3.943, 6.858, 6.453], [9.676, 0.805, 9.927], [7.516, 4.09, 8.866], [10.418, 9.528, 12.643], [2.828, 7.73, 5.64], [3.059, 2.506, 7.468], [2.815, 0.906, 7.698], [5.191, 10.434, 12.435], [7.075, 8.117, 14.976], [2.683, 0.373, 19.355], [1.815, 4.478, 16.288], [8.24, 4.585, 16.628], [0.485, 5.594, 23.327], [2.167, 2.798, 20.197], [7.042, 0.715, 16.649], [0.63, 1.577, 19.591], [2.236, 8.258, 22.222], [7.483, 5.594, 23.327], [9.402, 5.536, 19.435], [5.807, 6.262, 16.227], [7.485, 6.847, 21.743], [5.802, 8.14, 20.067], [9.234, 8.258, 22.225], [5.435, 10.326, 15.945], [7.482, 4.123, 21.939], [5.731, 3.007, 22.229], [0.483, 9.373, 21.939], [9.232, 4.446, 23.754], [7.485, 0.342, 23.333], [7.482, 1.596, 21.751], [0.128, 0.148, 18.345], [0.484, 0.341, 23.333], [5.738, 9.695, 23.754], [2.234, 4.444, 23.756], [9.558, 9.144, 17.689], [2.334, 5.839, 14.08], [7.486, 9.375, 21.936], [4.309, 3.542, 14.865], [7.491, 7.041, 19.611], [0.384, 9.22, 15.801], [5.729, 1.639, 23.705], [7.861, 10.338, 18.517], [2.232, 6.887, 23.695], [8.357, 4.096, 18.554], [5.734, 6.89, 23.697], [3.982, 5.594, 23.325], [2.439, 3.853, 14.446], [3.98, 4.121, 21.937], [9.232, 9.693, 23.757], [9.235, 1.637, 23.705], [0.619, 6.72, 19.569], [0.41, 7.563, 17.791], [5.179, 8.236, 16.008], [2.231, 1.634, 23.708], [7.846, 6.512, 16.053], [5.731, 4.449, 23.751], [3.92, 9.135, 19.463], [5.743, 2.764, 20.165], [3.531, 3.283, 17.999], [2.232, 3.004, 22.232], [0.483, 6.846, 21.742], [3.984, 6.847, 21.742], [2.236, 9.692, 23.752], [3.638, 8.026, 14.894], [9.236, 6.888, 23.699], [9.163, 2.487, 19.886], [2.236, 8.1, 20.081], [0.484, 1.594, 21.75], [5.275, 0.354, 19.377], [6.835, 5.245, 18.978], [9.232, 3.006, 22.231], [3.93, 1.976, 19.598], [3.981, 1.595, 21.75], [5.736, 8.258, 22.223], [9.287, 8.11, 19.993], [3.986, 0.342, 23.332], [3.988, 9.374, 21.938], [8.603, 10.177, 16.108], [7.115, 1.226, 19.715], [0.484, 4.121, 21.94], [2.407, 1.664, 14.428], [1.71, 5.223, 18.807], [5.451, 4.096, 16.742], [1.292, 7.186, 15.699], [4.816, 1.448, 14.068], [4.149, 8.419, 17.708], [7.976, 7.634, 17.682], [0.719, 1.21, 12.787], [0.834, 1.0, 16.127], [9.089, 8.976, 14.344], [8.188, 6.735, 11.994], [8.309, 2.862, 13.771], [0.866, 2.752, 17.946], [3.701, 7.054, 12.993], [7.098, 2.351, 17.988], [9.601, 6.992, 15.156], [6.772, 2.044, 15.208], [2.273, 1.674, 11.264], [9.989, 1.716, 14.52]]}, "structure_after_r2SCAN": {"cell_angstrom": [10.5, 10.5, 29.0], "elements": "O O O Si O Si O Si O O O Si Si O Si O Si O O Si O O O Si Si O O O Si Si O Si O Si O Si O Si O Si O O Si O Si O O O O Si O O O O O O O O O O Si O Si O Si O O O O O Si O O O O O Hf O Hf Hf Hf Hf O O O O Hf O O Hf O O Hf O O Hf O O Hf O O O Hf O O O O Hf O Hf Hf O O O Hf O Hf O Hf O Hf O O Hf O O O O O O O O O O Hf Hf O Hf O Hf O O Hf O O O Ca Dy Dy O O Dy Ca Dy O Dy O Dy O O O O O", "tags": "0001011001011100000101101101110001101010100110110100101011000011010100011111211122112121222222122211211121212212221112121112222121121121221221121111111111111111111", "positions_angstrom": [[5.747, 2.725, 7.587], [1.735, 3.892, 5.618], [0.318, 4.396, 7.764], [6.45, 2.897, 9.047], [6.294, 5.914, 7.447], [5.193, 3.825, 11.608], [1.638, 3.887, 9.952], [0.259, 4.372, 6.137], [9.318, 0.576, 5.356], [0.043, 6.835, 12.381], [5.131, 6.697, 5.351], [0.786, 8.226, 11.851], [0.658, 4.956, 9.259], [1.209, 3.346, 12.537], [8.843, 1.992, 6.016], [10.344, 5.91, 5.734], [7.461, 5.685, 8.549], [9.013, 8.357, 5.996], [1.593, 8.544, 7.72], [6.042, 9.479, 11.246], [6.5, 4.325, 5.396], [5.642, 9.148, 9.703], [2.293, 8.029, 12.274], [5.953, 2.95, 5.998], [1.675, 7.899, 9.19], [5.927, 7.934, 11.888], [3.918, 0.04, 8.583], [9.913, 5.26, 10.319], [9.508, 5.659, 11.879], [4.274, 8.984, 8.897], [9.634, 3.344, 5.526], [9.035, 6.769, 6.198], [1.346, 0.962, 8.389], [2.22, 3.166, 11.277], [5.9, 2.828, 12.596], [6.416, 5.857, 5.817], [0.567, 8.417, 10.242], [2.049, 9.017, 6.238], [7.193, 1.643, 9.754], [10.226, 0.905, 8.42], [6.955, 6.491, 9.83], [4.352, 7.884, 7.69], [3.193, 3.701, 6.346], [1.525, 6.304, 9.065], [6.696, 6.604, 11.401], [0.735, 9.336, 5.38], [3.122, 8.299, 9.806], [5.679, 5.413, 11.902], [9.304, 1.963, 7.585], [8.27, 0.905, 10.757], [8.743, 6.346, 7.771], [9.842, 10.011, 7.693], [9.108, 4.491, 12.854], [4.4, 3.028, 5.433], [7.621, 9.941, 11.129], [3.531, 5.275, 6.827], [5.314, 3.469, 10.041], [3.566, 4.056, 11.795], [7.236, 1.981, 5.681], [2.794, 10.474, 6.345], [9.833, 9.723, 6.093], [7.792, 6.409, 5.243], [1.957, 3.452, 17.722], [8.771, 1.577, 12.118], [3.943, 6.858, 6.453], [9.71, 0.835, 9.949], [7.516, 4.09, 8.866], [10.504, 9.428, 12.594], [2.828, 7.73, 5.64], [3.059, 2.506, 7.468], [2.815, 0.906, 7.698], [5.202, 10.421, 12.181], [7.041, 7.493, 14.691], [2.632, -0.244, 19.04], [1.73, 4.16, 16.258], [8.247, 3.971, 16.153], [0.452, 4.921, 23.029], [2.14, 2.15, 19.909], [7.04, 0.186, 16.274], [0.6, 0.956, 19.292], [2.203, 7.585, 21.924], [7.451, 4.922, 23.029], [9.4, 4.934, 19.0], [5.764, 5.765, 16.093], [7.452, 6.174, 21.445], [5.779, 7.481, 19.755], [9.201, 7.585, 21.927], [5.429, 9.775, 15.683], [7.449, 3.45, 21.641], [5.698, 2.334, 21.931], [0.45, 8.7, 21.641], [9.2, 3.774, 23.456], [7.452, -0.331, 23.035], [7.449, 0.923, 21.453], [0.064, -0.386, 17.971], [0.451, -0.332, 23.035], [5.706, 9.022, 23.456], [2.201, 3.772, 23.459], [9.559, 8.623, 17.183], [2.101, 5.421, 13.929], [7.454, 8.703, 21.638], [4.113, 3.29, 14.725], [7.488, 6.398, 19.311], [0.399, 8.752, 15.514], [5.696, 0.966, 23.408], [7.844, 9.807, 18.074], [2.199, 6.214, 23.397], [8.414, 3.466, 18.127], [5.701, 6.217, 23.399], [3.95, 4.921, 23.027], [2.213, 3.453, 14.421], [3.948, 3.448, 21.639], [9.199, 9.02, 23.459], [9.203, 0.964, 23.408], [0.566, 6.181, 19.312], [0.414, 7.102, 17.568], [5.15, 7.71, 15.763], [2.198, 0.962, 23.41], [7.788, 5.982, 15.844], [5.698, 3.776, 23.453], [3.902, 8.522, 19.193], [5.716, 2.128, 19.85], [3.464, 2.714, 17.761], [2.199, 2.331, 21.934], [0.451, 6.173, 21.444], [3.951, 6.174, 21.444], [2.204, 9.019, 23.454], [3.603, 7.437, 14.695], [9.203, 6.215, 23.401], [9.117, 1.876, 19.578], [2.214, 7.496, 19.808], [0.451, 0.921, 21.452], [5.26, -0.278, 19.088], [6.877, 4.61, 18.529], [9.199, 2.334, 21.933], [3.902, 1.333, 19.314], [3.948, 0.922, 21.452], [5.704, 7.585, 21.925], [9.232, 7.42, 19.804], [3.953, -0.331, 23.034], [3.956, 8.701, 21.641], [8.582, 9.697, 15.571], [7.111, 0.64, 19.372], [0.451, 3.448, 21.642], [2.379, 1.32, 14.194], [1.722, 4.647, 18.777], [5.374, 3.621, 16.614], [1.357, 6.76, 15.557], [4.747, 1.272, 13.818], [4.044, 7.854, 17.418], [7.965, 7.14, 17.439], [0.657, 1.113, 12.58], [0.892, 0.5, 15.85], [9.051, 8.289, 13.939], [8.174, 6.671, 12.026], [8.387, 2.75, 13.937], [0.806, 2.24, 17.715], [3.539, 6.461, 12.808], [7.102, 1.802, 17.668], [9.572, 6.562, 15.124], [6.68, 1.642, 14.966], [2.399, 1.6, 11.173], [10.222, 1.812, 14.475]]}, "notes_on_the_results": {"known_limit": "Where our DFT code holds a lanthanide's 4f shell in the core, it uses pslibrary's PAW files with an added f projector. That projector was set by agreement with VASP, so a repeat in VASP isn't wholly independent. "}, "run_times": ["melt and quench of 2 cells with the learned potential PET-MAD, 64 runs (163 atoms): 2,611 to 8,496 s each on 4 vCPUs (AMD EPYC, Intel Xeon).", "r²SCAN relaxation in our DFT code, 128 runs (163 atoms): 133 to 1,072 s each on 16 vCPUs (AMD EPYC, Intel Xeon).", "HSE06 single point in our DFT code, 4 runs (163 atoms): 507 to 1,267 s each on 16 vCPUs (AMD EPYC, Intel Xeon)."]}